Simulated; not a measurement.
{"formula": "Sr3Ag4Zn2", "space_group": "C2/m", "property": "plasma frequency and Fermi velocity", "method": {"name": "r²SCAN", "program": "The DFT code and BoltzTraP2 26.3.1", "known_error": "In our tests on 28 metals, its plasma frequencies missed the measured ones by 13% in the median and were mostly too high, most of all in the magnets Fe and FeSn, at 1.7 and 2.6 times the measured."}, "notes": ["BoltzTraP2 interpolated the bands from 1842 irreducible k-points. The sums over the Fermi surface are at 300 K, without spin–orbit coupling. The plasma frequency is Drude's, unscreened. All electrons are taken to have one mean free path λ, which isn't calculated. Correlations that make electrons heavier are left out."], "caution": "The crystal's structure or ground state is in some doubt; see the notes after the results.", "structure": {"cell": {"a": 11.677, "b": 4.634, "c": 9.076, "beta": 106.01}, "sites": [["Sr", "2a", 0, 0, 0], ["Sr", "4i", 0.3361, 0, 0.3305], ["Ag", "4i", 0.0624, 0, 0.3876], ["Ag", "4i", 0.2823, 0, 0.9371], ["Zn", "4i", 0.3863, 0, 0.7161]], "relaxed_in": "r²SCAN", "starting_structure": "a calculated one from the Alexandria database"}, "values": {"plasma_frequency_eV": 4.66, "rms_fermi_velocity_1e5_m_per_s": 6.53, "resistivity_times_mean_free_path_1e-16_ohm_m2": 16.2, "lowest_plasma_frequency_eV": 3.74, "highest_plasma_frequency_eV": 5.21, "resistivity_times_mean_free_path_along_best_axis_1e-16_ohm_m2": 13.0, "resistivity_times_mean_free_path_along_worst_axis_1e-16_ohm_m2": 23.4}, "ground_state": {"method": "r²SCAN", "program": "dft", "energy_above_hull_meV_per_atom": 11, "magnetic_order": "none"}, "notes_on_the_results": {"notes": ["The plasma frequency is 5.21 eV along b, 4.89 at 20° from c and 3.74 at 7° from [101], with a root mean square of 4.66. On their own k-mesh, these sums have 0.51 states per eV and atom at the Fermi level.", "The resistivity times λ is 13.0 × 10⁻¹⁶ Ω m² along b, 15.2 at 20° from [10−1] and 23.4 at 5° from [101], with a harmonic mean of 16.2.", "The remaining notes are on the crystal's structure and ground state.", "The crystal's relaxation moved far from the starting structure."]}, "run_times": {"this_property": ["r²SCAN single point with band energies, 8 runs (9 atoms, 200 k-points): from 13 s (bands at 104 k-points) to 31 s (bands at 921 k-points) on 16 vCPUs (AMD EPYC), summing to 3.1 min.", "BoltzTraP2, band interpolation and Boltzmann transport, 4 runs (9 atoms, 7 bands): from 7 s (104 irreducible k-points) to 18 s (1,842 irreducible k-points) on 4 vCPUs (AMD EPYC), summing to 43 s.", "Together these used 52 vCPU-minutes."]}}